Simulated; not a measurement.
{"formula": "Mg2OS", "space_group": "Pmmn", "property": "Seebeck coefficient against doping and temperature", "of": {"carriers": "electrons"}, "method": {"name": "Boltzmann equation at a constant relaxation time, on r²SCAN's bands with spin–orbit coupling", "program": "The DFT code and BoltzTraP2 26.3.1", "known_error": "In our only tests with gaps over 1 eV in r²SCAN, on three oxides and TiCoSb, whose gaps reach 2.2 eV, it fell short of all 14 measured coefficients, typically by a third."}, "notes": ["BoltzTraP2 interpolated the bands from 445 k-points that symmetry leaves distinct, and misses further points near the edges by about 1 meV.", "Each mass is that of one parabolic band with as many electrons and the same conductivity or Seebeck coefficient.", "The values without an axis are for grains of all orientations side by side.", "While one sign of carrier conducts, the coefficient depends on how the relaxation time changes with energy, and not on its length. The second set of values has scattering in proportion to the density of states, which in doped crystals missed measurements by more, nearly always falling short, and sometimes had the wrong sign.", "Doping only moves the Fermi level in the static crystal's bands, which is crude at 10²¹ per cm³. Phonon drag and polarons are left out, and whether the crystal can be so doped or so heated isn't calculated.", "The remaining notes are on the crystal's structure and ground state.", "The gap in r²SCAN is typically 20 to 30% too narrow, by our tests."], "structure": {"origin_choice": 2, "cell": {"a": 3.526, "b": 3.994, "c": 7.872}, "sites": [["Mg", "2a", 0.25, 0.25, 0.1596], ["Mg", "2b", 0.25, 0.75, 0.4419], ["O", "2a", 0.25, 0.25, 0.4185], ["S", "2a", 0.25, 0.25, 0.8363]], "relaxed_in": "r²SCAN", "starting_structure": "a calculated one from the Alexandria database"}, "values": {"net_doping_per_cm3": [1e+18, 1e+19, 1e+20, 1e+21], "seebeck_coefficient_microvolt_per_K": {"300 K": [-430, -238, -86, -27], "600 K": [-528, -332, -157, -56], "900 K": [-592, -395, -210, -84]}, "seebeck_coefficient_with_scattering_by_density_of_states_microvolt_per_K": {"300 K": [-380, -192, -51, -9], "600 K": [-470, -274, -103, -19], "900 K": [-524, -327, -145, -32]}, "seebeck_coefficient_by_axis_microvolt_per_K": {"a": {"300 K": [-431, -238, -91, -31], "600 K": [-536, -340, -168, -64], "900 K": [-605, -408, -224, -95]}, "b": {"300 K": [-430, -238, -86, -27], "600 K": [-528, -333, -157, -55], "900 K": [-592, -395, -210, -81]}, "c": {"300 K": [-428, -235, -83, -22], "600 K": [-522, -326, -150, -53], "900 K": [-581, -384, -198, -83]}}, "conductivity_over_relaxation_time_1e18_per_ohm_m_s": {"300 K": [0.06, 0.6, 5.8, 54], "600 K": [0.059, 0.59, 5.8, 53], "900 K": [0.058, 0.58, 5.7, 53]}, "conductivity_over_relaxation_time_by_axis_1e18_per_ohm_m_s": {"a": {"300 K": [0.024, 0.24, 2.4, 27], "600 K": [0.024, 0.24, 2.5, 28], "900 K": [0.025, 0.25, 2.6, 28]}, "b": {"300 K": [0.12, 1.2, 12, 110], "600 K": [0.12, 1.2, 12, 110], "900 K": [0.12, 1.2, 12, 110]}, "c": {"300 K": [0.033, 0.33, 3.1, 21], "600 K": [0.031, 0.31, 3.0, 21], "900 K": [0.03, 0.3, 2.9, 22]}}, "fermi_level_above_the_conduction_band_bottom_eV": {"300 K": [-0.06, 0.0, 0.12, 0.47], "600 K": [-0.18, -0.06, 0.1, 0.46], "900 K": [-0.33, -0.15, 0.06, 0.44]}, "conductivity_mass_in_electron_masses": {"300 K": [0.47, 0.47, 0.48, 0.53], "600 K": [0.48, 0.48, 0.48, 0.53], "900 K": [0.49, 0.49, 0.49, 0.53]}, "seebeck_mass_in_electron_masses": {"300 K": [0.61, 0.61, 0.65, 0.9], "600 K": [0.66, 0.66, 0.7, 0.95], "900 K": [0.72, 0.72, 0.76, 0.97]}, "highest_power_factor_over_relaxation_time_1e10_W_per_m_K2_s": {"300 K": 4.7, "600 K": 17, "900 K": 37}, "doping_at_that_power_factor_per_cm3": {"300 K": 3e+20, "600 K": 4e+20, "900 K": 1e+21}, "seebeck_coefficient_at_that_power_factor_microvolt_per_K": {"300 K": -54, "600 K": -86, "900 K": -84}, "with_a_coefficient_of_at_least_100_microvolt_per_K": {"highest_power_factor_over_relaxation_time_1e10_W_per_m_K2_s": {"300 K": 4.4, "600 K": 17, "900 K": 35}, "doping_at_that_power_factor_per_cm3": {"300 K": 5e+19, "600 K": 3e+20, "900 K": 6e+20}, "seebeck_coefficient_at_that_power_factor_microvolt_per_K": {"300 K": -120, "600 K": -101, "900 K": -101}}, "gap_of_these_bands_eV": 3.94}, "ground_state": {"method": "r²SCAN", "program": "dft", "energy_above_hull_meV_per_atom": 68, "magnetic_order": "none"}, "notes_on_the_results": {"notes": ["The bands have a gap of 3.94 eV, against a gap of 3.94 eV without spin–orbit coupling.", "Within 0.3 eV of their bottom, the conduction bands have minima at Γ (one valley) and at Γ (one valley, 0.16 eV higher).", "The highest power factor is sought among the dopings of 10¹⁷ to 10²¹ per cm³ that give the coefficient the carriers' own sign, and leave the Fermi level within 0.5 eV of the gap. At 900 K it is still rising at one of those limits. At 300, 600 and 900 K its coefficient is under 100 μV/K in size, so the carriers' own conduction of heat would leave a poor thermoelectric."]}, "run_times": {"this_property": ["r²SCAN+SOC single point with band energies, 3 runs (8 atoms, 80 k-points): from 9 s (bands at 72 k-points) to 19 s (bands at 254 k-points) on 16 vCPUs (AMD EPYC), summing to 44 s.", "BoltzTraP2, band interpolation and Boltzmann transport (8 atoms, 6 bands, 445 irreducible k-points): 5 s on 4 vCPUs (AMD EPYC).", "BoltzTraP2, band interpolation and search for valleys (8 atoms, 6 bands, 445 irreducible k-points): 5 s on 4 vCPUs (AMD EPYC).", "Together these used 12 vCPU-minutes."]}}